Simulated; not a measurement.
{"formula": "PrOs2Si2", "space_group": "I4/mmm", "property": "phonon-limited electrical resistivity", "method": {"name": "Harmonic phonons and their coupling to the electrons by linear response in r²SCAN, without spin–orbit coupling, and then the Boltzmann equation, whose result our own script scales to the converged plasma energy", "program": "our DFT code", "known_error": "In our tests it gave 0.35 to 1.6 times the measured resistivities of 37 compounds, and typically 0.85 times, but no crystal in those tests has 4f moments."}, "notes": ["The mesh of phonons stands for a supercell 12 Å wide. The electrons' smearing of 0.4 eV, with which the phonons were calculated, can hide a weak charge-density wave. For the sums over the Fermi surface, the phonons and their coupling were interpolated onto a much denser mesh.", "The resistivity that is given without an axis is the inverse of the conductivity's mean over directions, the mean free path is a mean too, and the plasma energy a root mean square.", "The 4f moments of Pr, which would scatter the carriers too, are left out. Spin–orbit coupling is left out, which may matter with Os.", "In our tests on 20 superconductors, λ in r²SCAN was typically 1.5 times the value inferred from experiment.", "The remaining notes are on the crystal's structure and ground state.", "Pr is calculated as trivalent, with its 4f electrons held in the core, so their moment and levels are left out. Its PAW file is pslibrary's, regenerated with an added f projector that was set by agreement with VASP.", "The ground state's values with spin–orbit coupling are our DFT code's without it, plus the changes that VASP finds in r²SCAN, since our DFT code can't add it with our PAW files that hold 4f electrons in the core."], "caution": "Some of these results are doubtful; see the notes after them.", "structure": {"cell": {"a": 4.208, "c": 9.938}, "sites": [["Pr", "2a", 0, 0, 0], ["Os", "4d", 0, 0.5, 0.25], ["Si", "4e", 0, 0, 0.3645]], "relaxed_in": "r²SCAN", "starting_structure": "a measured one from the Crystallography Open Database"}, "values": {"resistivity_300K_microohm_cm": 16, "resistivity_by_axis_300K_microohm_cm": {"a": 21, "c": 10}, "resistivity_rise_300K_percent_per_K": 0.37, "resistivity_77K_microohm_cm": 2.4, "resistivity_of_8nm_wire_along_best_of_three_axes_300K_microohm_cm": 20, "current_weighted_mean_free_path_300K_nm": 9.0, "drude_lifetime_300K_fs": 14, "electronic_thermal_conductivity_by_wiedemann_franz_300K_W_per_m_K": 47, "plasma_energy_eV": 4.7, "plasma_energy_by_axis_eV": {"a": 4.0, "c": 5.9}, "root_mean_square_fermi_speed_1e6_m_per_s": 0.56, "states_of_both_spins_at_fermi_level_per_eV_per_atom": 0.46, "electron_phonon_coupling_lambda": 0.29, "transport_electron_phonon_coupling": 0.31, "phonon_energy_below_which_half_of_the_transport_coupling_lies_meV": 15, "phonon_energy_below_which_half_of_the_resistivity_at_77K_lies_meV": 14}, "ground_state": {"method": "r²SCAN", "program": "our DFT code", "energy_above_hull_meV_per_atom": 0, "magnetic_order_without_4f_moments": "none"}, "notes_on_the_results": {"notes": ["In μΩ cm, the resistivity is 1207 times the transport coupling, λ_tr, over the square of the plasma energy in eV, times 0.94 for how fully 300 K excites the phonons, and times 0.98 for the rest: the current favours the states that scatter least, and the bands change within kT of the Fermi level. The rise with temperature and the value at 77 K are by Ziman's formula, which at 77 K lay 10 to 80% above the full Boltzmann equation in our tests.", "The wire is a square one along c, the best of three directions at right angles, whose walls scatter every electron diffusely. Wires in other directions may differ: in our two tests on cubic metals, they gave up to 7% more in NiAl, and about twice as much in ReO₃.", "The mean free path isn't scaled to the converged plasma energy, and its convergence with the mesh for the Fermi surface wasn't checked. With an eighth of the points on the mesh for the Fermi surface, the resistivity comes out within 1%, and the wire's differs by under 1%. The full mesh's density of states is within 3% of the converged one. The phonons' own mesh wasn't refined. At q = (0.5, 0, 0.5) in the reciprocal axes of the cell that is given, where a distortion would double the primitive cell, the phonons are merely interpolated, so an instability there could be missed."]}, "run_times": {"this_property": ["Our DFT code, r²SCAN single point, 2 runs (5 atoms): 5 s (128 k-points) and 10 s (972 k-points) on 4 vCPUs (Intel Xeon).", "Our DFT code, r²SCAN relaxation (5 atoms, 512 k-points, 3 steps): 11 s on 4 vCPUs (AMD EPYC).", "Our DFT code, r²SCAN DFPT electron–phonon coupling with its ground state, Boltzmann resistivity and Eliashberg equations (5 atoms, 432 k-points, 16-point q-mesh, 8,192-point fine k- and q-mesh): 49 min on 16 vCPUs (Intel Xeon).", "Together these used 13 vCPU-hours."]}}